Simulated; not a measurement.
{"property": "charge levels of a point defect", "host": "crystalline InGaZnO₄, with Ga and Zn ordered in rows", "formula": "InGaZnO4", "space_group": "P2/m", "defect": "Al on a site of Ga", "symbol": "Al_Ga", "method": "The defects' values and the gaps are calculated by DFT, and not measured. The main ones are the hybrid HSE06's, with PBE0's and r²SCAN's beside them where those were obtained. The program is the DFT code, a plane-wave PAW code, at 420 eV, with one mean-value k-point in each supercell. In every functional the cell is held at r²SCAN's lattice, and the host's sites and the distances between them are r²SCAN's. At each charge r²SCAN relaxed many starts in the small cell (sites, bonds made or broken, spins and random moves), and the best of those in the main cell. HSE06 then relaxed the best few at the charges that might be stable, with further starts where a carrier might settle on one atom. PBE0, whose gap is wider, relaxed HSE06's lowest states again. Charged cells have Kumagai and Oba's correction (Phys. Rev. B 89, 195205), by our own code, with the static permittivity. Band edges are the perfect crystal's in the same functional, a hybrid's from a coarse mesh plus r²SCAN's change to a fine one, and they aren't shifted to the measured gap. As a check of the size, r²SCAN's lowest structures were relaxed again in the large cell. There is no spin–orbit coupling, dispersion term or vibrational energy. Each run's spin is collinear and fixed. Open shells with no net spin were tried only on dangling bonds in a covalent crystal, or where some moments had turned over by themselves. Holes on separate anions were mostly tried only with parallel spins, so their net spin is undecided.", "known_error": "Against 60 measured levels of pairs, most of them in Si and none a deep one in an oxide, this method's HSE06 missed by 0.09 eV on average and by at most 0.42, so close levels or spins may be in the wrong order, and 14 of the 60 came out metastable or at or beyond a band's edge. Against 18 measured binding energies HSE06 missed by 0.21 eV on average and by at most 0.74, nearly always binding too strongly. Other functionals' values weren't checked against measurements. Levels in wide-gap oxides and nitrides are probably less sure, since they move with the share of exact exchange. The large cell moved about 95% of r²SCAN's levels and bindings by 0.09 eV or less, though it tends to move a layered host's further. Searching 61 defects again, with three times the random moves, found a lower state in HSE06 for 5 of them, by 0.2 to 0.5 eV, and at 7 of 183 stable charges.", "definitions": "Each charge has the lowest sites, shape and spin that were found for it, so a level may join states on unlike sites. Levels are thermodynamic. Stable charges, structures and unlabelled values are HSE06's. A level at or just beyond an edge is of a localised state, and may lie inside the real gap, above all where HSE06's is too narrow. Another functional's values are for the same charges, from its own valence band, and may lie outside its own gap. They're left out where no such state was obtained in it, or its lowest isn't counted. A state isn't counted if a carrier has over 30% of its weight spread on the far half of the atoms, so shallow, hydrogen-like levels are missing, and such a donor or acceptor shows as charged across the gap. Nor is one in which the host breaks down at an extreme charge, by joining its anions with more holes than the parts bring or by further atoms leaving their sites, though most that have a milder charge's shape do count, as do most pairs with v_O at +2. Such states weren't searched in full. A state's energy is its cell's less the perfect cell's, with its electrons exchanged at the valence band's top and no reservoir for its atoms. Its nearest atoms are in Å from its middle. An atom's moment is the spin in its share of the cell, which can be a neighbour's dangling bond's. A small v is a vacancy.", "notes_with_values_in_HSE06_unless_they_name_another_method": [], "band_gap_eV": {"HSE06": 2.98, "PBE0": 3.68, "r2SCAN": 1.78}, "stable_charges_in_HSE06": [0], "charge_transition_levels": [], "states": [{"method": "HSE06", "charge": 1, "stable_for_fermi_levels_eV": null, "net_spin_μB": 1, "structure": "One Al lies on a 5-fold site of Ga, with 5 O at 1.81 to 2.09 Å. Its largest moments, in μB, are 0.37 on O.", "energy_eV": {"HSE06": 3242.881}, "of_which_Kumagai_Oba_correction_eV": 0.08}, {"method": "HSE06", "charge": 0, "stable_for_fermi_levels_eV": [0.0, 2.98], "net_spin_μB": 0, "structure": "One Al lies on a 5-fold site of Ga, with 5 O at 1.80 to 2.09 Å.", "energy_eV": {"HSE06": 3242.819}, "of_which_Kumagai_Oba_correction_eV": 0, "nearest_atoms": ["Al 0.00 0.00 0.00", "O 1.54 0.89 -0.25", "O 0.04 -1.82 -0.16", "O -1.55 0.95 -0.17", "O -0.01 0.00 1.89", "O 0.01 0.01 -2.09"]}], "search": {"charges_tried": [-2, -1, 0, 1], "r2SCAN_relaxations_in_the_small_cell": 137, "r2SCAN_relaxations_in_the_main_cell": 6, "HSE06_relaxations": 5}, "host_crystal": {"lattice": "relaxed in r²SCAN", "primitive_cell_Å": ["6.6339 0.0247 0.0277", "-1.6478 2.8541 0.0000", "1.6985 0.9806 8.6079"], "atoms_Å": ["Ga 1.6543 2.8578 0.0470", "In 1.6927 2.8800 5.5759", "Ga 0.0327 1.9216 2.4968", "O 1.6350 2.8467 2.2002", "O 0.0520 1.9327 0.3436", "O 6.6606 1.9428 4.4664", "O 5.0066 0.9878 6.7130", "Zn 1.6929 0.9774 8.5639", "In 5.0097 2.8923 5.5897", "Zn 3.3403 1.9285 2.5878", "O 5.0529 2.9173 2.3209", "O 3.2680 1.8868 0.2505", "O 3.3670 1.9440 4.5695", "O 1.6662 0.9620 6.5822"], "static_permittivity_in_r2SCAN_xx_yy_zz": [9.2, 9.1, 17.2], "supercells": {"small": {"atoms": 84, "nearest_image_Å": 9.9}, "main": {"atoms": 168, "nearest_image_Å": 13.2, "matrix": [[-2, -3, 1], [0, 3, -1], [-1, -3, -1]], "k_point": [0.147, 0.187, -0.292]}, "large": {"atoms": 336, "nearest_image_Å": 17.3}}}, "run_times": ["search of many r²SCAN relaxations, four at a time, in the small cell, 4 runs (84 atoms): 516 to 1,057 s each on 16 vCPUs (AMD EPYC).", "r²SCAN relaxation, in the main cell, 7 runs: 86 to 254 s each on 8 vCPUs (AMD EPYC).", "HSE06 band edges, in the primitive cell (14 atoms): 20 s on 32 vCPUs (AMD EPYC).", "r²SCAN band edges, in the primitive cell, 2 runs (14 atoms): 8 to 75 s each on 32 vCPUs (AMD EPYC).", "HSE06 relaxation, in the main cell, 6 runs: 7 to 26 s each on one H100.", "r²SCAN relaxation, in the large cell: 64 s on 32 vCPUs (AMD EPYC).", "r²SCAN relaxation, in the large cell: 7 s on one H100.", "PBE0 relaxation, in the main cell, 3 runs: 6 to 15 s each on one H100.", "PBE0 band edges, in the primitive cell (14 atoms): 19 s on 32 vCPUs (AMD EPYC)."]}